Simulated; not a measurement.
{"formula": "LaFe6Si6", "space_group": "P6/mmm", "property": "electric field gradients and quadrupole couplings", "method": {"name": "r²SCAN", "program": "dft", "known_error": "In our tests on 74 crystals, none a known magnet or with a U, 83 quadrupole couplings lay typically 10% from the measured ones, but small ones can be far off, and in four salts with nearly degenerate d orbitals Fe's Mössbauer splittings were mostly 1.6 to 3 times too large."}, "notes": ["The gradients are for atoms at rest. Vzz is the tensor's principal value of largest size. A coupling is the size of eQVzz/h, for the isotope's tabulated quadrupole moment Q (Stone, IAEA, INDC(NDS)-0833, 2021). A site's number counts its element's sites in the structure's order.", "The gradients are those of the magnetic state, whose order, uneven filling of the orbitals or slight distortion can give a site a gradient or an asymmetry that the structure's symmetry forbids. Where it makes a site's atoms differ, the largest is given. An NQR line leaves out the hyperfine field of that order, which would split it.", "The remaining notes are on the crystal's structure and ground state.", "r²SCAN puts the magnetic metals Cr, Fe and Co too low in energy beside many of their compounds, so one that has been made can seem unstable, most of all where that element is among its competing phases.", "r²SCAN can give a metal moments that are too large, or that the real one lacks, and can choose the wrong order."], "caution": "Some of these results are doubtful; see the notes after them.", "values": {"sites": {"La": {"Vzz_1e21_V_per_m2": -3.94, "asymmetry": 0.0, "Vzz_axis": "along c (towards a neighbouring Si)", "isotope": "139La", "quadrupole_coupling_size_MHz": 19.6, "highest_NQR_line_MHz": 4.21}, "Fe": {"Vzz_1e21_V_per_m2": -2.78, "asymmetry": 0.98}, "Si1": {"Vzz_1e21_V_per_m2": -3.5, "asymmetry": 0.0}, "Si2": {"Vzz_1e21_V_per_m2": -6.05, "asymmetry": 0.0}, "Si3": {"Vzz_1e21_V_per_m2": -4.39, "asymmetry": 0.0}}}, "structure": {"cell": {"a": 5.041, "c": 8.015}, "sites": [["La", "1a", 0, 0, 0], ["Fe", "6i", 0.5, 0, 0.2552], ["Si", "2c", "1/3", "2/3", 0], ["Si", "2d", "1/3", "2/3", 0.5], ["Si", "2e", 0, 0, 0.355]], "relaxed_in": "r²SCAN", "starting_structure": "a guess, made by putting other elements into a known structure and scaling its cell"}, "ground_state": {"method": "r²SCAN", "program": "dft", "energy_above_hull_meV_per_atom": 126, "magnetic_order": "antiferromagnetic"}, "notes_on_the_results": {"notes": ["At Fe, Si1, Si2 and Si3, a coarser mesh of k-points may change the gradient by up to a quarter, or by 0.04 × 10²¹ V/m² where it is small.", "Where the asymmetry is near 1, Vzz's sign and axis say little."]}, "run_times": {"this_property": ["r²SCAN single point with electric field gradients, 2 runs (13 atoms, spin-polarised): 39 s (600 k-points) and 43 s (1,352 k-points) on 16 vCPUs (AMD EPYC)."]}}